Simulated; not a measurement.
{"formula": "SrCaCuO3", "space_group": "Imm2", "property": "relaxed structure and formation energy", "method": {"name": "r²SCAN+U (U = 3 eV on Cu)", "program": "dft", "known_error": "On oxides, oxysalts and halides of mono- and divalent Cu in our tests, each left out of the fit of its elements' energies, it missed measured formation enthalpies by 0.02 eV per atom on average. Its competing phases and elements may have used any of our builds. Put on one zero, their energies agreed within 0.13 meV per atom in nine of ten, but about one magnetic run in fifty ended in another state."}, "notes": ["A learned potential took the relaxation's first steps, and DFT finished it. No distortion of lower symmetry was looked for, except any that an order of spins or orbitals brings, so the crystal may be unstable against one.", "The hull is built from a list of measured and predicted phases of these elements, in the same method. Most of those were relaxed by a learned potential and then loosely by DFT, which in a few left the potential's cell as it was.", "The energies of the metals with a U, and of O₂, F₂ and Cl₂, each have a shift that is fitted to measured formation enthalpies.", "A label such as O1 counts that element's sites, in the structure's order.", "The formation energy is relative to fcc Sr (ferromagnetic in r²SCAN, unlike the real metal; the moments lower that metal by about 8 meV per Sr atom), fcc Ca, Cu's fitted energy and O₂'s fitted energy.", "Our list of phases has no other structure of this formula, so none was compared.", "The relaxed crystal is itself among the listed phases, one from the Materials Project.", "Its gap is called direct or indirect in the zone of the magnetic cell, which is twice as large as the crystal's primitive cell and folds its bands.", "In our tests on ten oxides and oxychlorides of divalent Cu, the gap in r²SCAN with a U missed measured ones by 0.4 eV on average, and was from 1.0 too narrow to 0.4 too wide.", "r²SCAN+U can choose the wrong magnetic order, or give one to a crystal that really has none."], "caution": "Some of these results are doubtful; see the notes after them.", "values": {"formation_energy_eV_per_atom": -2.405, "energy_above_hull_meV_per_atom": 21, "band_gap_eV": 1.74, "gap_is_direct": false, "least_direct_gap_eV": 1.89, "density_g_per_cm3": 4.91, "volume_Å3_per_atom": 13.49, "magnetic_order": "antiferromagnetic", "kind_of_order_is_decided_in_this_method": true, "net_moment_μB_per_formula_unit": 0.0, "dimensions_of_bonding": 3, "is_polar": true, "nearest_neighbours_Å": {"Cu–O": 1.93, "Ca–O": 2.39, "Sr–O": 2.42}, "neighbours": {"Sr": "7 O (1 at 2.42 and 6 at 2.57 Å)", "Ca": "7 O (1 at 2.39, 2 at 2.44 and 4 at 2.57 Å)", "Cu": "4 O (3 at 1.93 and 1 at 2.00 Å) [CuO₄ square]", "O1": "1 Cu at 2.00 Å, 1 Ca at 2.39 Å and 4 Sr at 2.57 Å", "O2": "1 Cu at 1.93 Å, 1 Sr at 2.42 Å and 4 Ca at 2.57 Å", "O3": "2 Cu at 1.93 Å (176° apart), 2 Ca at 2.44 Å and 2 Sr at 2.57 Å"}, "shortest_distances_of_other_pairs_Å": {"Ca–Cu": 3.15, "Sr–Cu": 3.17, "Sr–Sr": 3.38, "Ca–Ca": 3.38, "Cu–Cu": 3.38, "Sr–Ca": 3.6}, "lowest_mixture_of_other_formulas": [{"formula": "SrCuO2", "space_group": "Cmcm", "share_of_atoms": 0.667, "formation_energy_eV_per_atom": -1.993, "structure_is_from": "the Materials Project"}, {"formula": "CaO", "space_group": "Fm-3m", "share_of_atoms": 0.333, "formation_energy_eV_per_atom": -3.293, "structure_is_from": "the Materials Project"}], "energy_above_that_mixture_meV_per_atom": 21}, "structure": {"cell": {"a": 3.377, "b": 3.858, "c": 12.429}, "sites": [["Sr", "2a", 0, 0, 0], ["Ca", "2a", 0, 0, 0.2969], ["Cu", "2a", 0, 0, 0.6496], ["O", "2a", 0, 0, 0.4889], ["O", "2a", 0, 0, 0.805], ["O", "2b", 0, 0.5, 0.6554]], "relaxed_in": "r²SCAN+U (U = 3 eV on Cu)", "before_relaxation": {"source": "a calculated one from the Materials Project", "space_group": "Imm2", "cell": {"a": 3.426, "b": 3.921, "c": 12.438}, "sites": [["Sr", "2a", 0, 0, 0], ["Ca", "2a", 0, 0, 0.2956], ["Cu", "2a", 0, 0, 0.6489], ["O", "2a", 0, 0, 0.4886], ["O", "2a", 0, 0, 0.804], ["O", "2b", 0, 0.5, 0.6553]]}}, "notes_on_the_results": {"notes": ["Through its 7 O, Sr shares faces with 2 Sr, edges with 2 Sr, 5 Ca and 4 Cu, and corners with 4 Sr, 2 Ca and 1 Cu. Through its 7 O, Ca shares faces with 2 Ca, edges with 5 Sr, 2 Ca and 4 Cu, and corners with 2 Sr, 4 Ca and 1 Cu. Through its 4 O, Cu shares edges with 4 Sr and 4 Ca, and corners with 1 Sr, 1 Ca and 2 Cu (Cu–O–Cu 176°).", "Occupations of the d shells' natural orbitals, out of 1 for each spin, with U = 3 eV on Cu: Cu, majority 1.00 × 3, 0.97 × 2 and minority 1.00 × 3, 0.96, 0.49.", "The electrons with a U may settle in several states, and this is the lowest that a search found in this cell."]}, "run_times": {"relaxation_and_ground_state": ["r²SCAN+U single point, 18 runs: from 6 s (6 atoms, 240 k-points, spin-polarised, light settings) to 2.9 min (6 atoms, 512 k-points, spin-polarised) on 4 vCPUs, summing to 8.6 min.", "r²SCAN+U single point, 2 runs (24 atoms, spin-polarised, light settings): 21 s (120 k-points) and 36 s (100 k-points) on 16 vCPUs (AMD EPYC).", "r²SCAN+U search for the lowest filling of the orbitals, 2 runs (spin-polarised, light settings): 6 s (6 atoms, 40 k-points) and 9 s (12 atoms, 20 k-points) on 4 vCPUs (Intel Xeon 6975P-C).", "r²SCAN+U relaxation, 2 runs (spin-polarised, 6 steps): 32 s (12 atoms, 60 k-points) and 43 s (6 atoms, 480 k-points) on 4 vCPUs (Intel Xeon).", "r²SCAN+U single point with band energies, 3 runs (12 atoms, 256 k-points, spin-polarised): from 49 s (bands at 77 k-points) to 72 s (bands at 130 k-points) on 4 vCPUs, summing to 3.0 min.", "Together these used 67 vCPU-minutes."]}}